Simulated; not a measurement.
{"formula": "Ca2Ru2Zn", "space_group": "Immm", "property": "Mössbauer parameters", "of": {"nucleus": "99Ru"}, "method": {"name": "r²SCAN", "program": "dft", "known_error": "In our tests its isomer shifts missed 11 measured ones by 0.06 mm/s on average, of a range of 1.9."}, "notes": ["The parameters are for atoms at rest. Velocities are for the γ ray of 89.4 keV. The coupling is eQVzz, for the excited level's tabulated quadrupole moment Q of +231 mb (Stone, IAEA, INDC(NDS)-0833, 2021).", "The isomer shift is against Ru metal, from the density at the nucleus by a straight line that is fitted to the measured shifts of 11 sites. Four of those are complex ions, which we calculated in salts of our own choice. We haven't compared this nucleus's calculated couplings with measured ones."], "values": {"sites": {"Ru": {"isomer_shift_mm_per_s": 0.14, "quadrupole_coupling_mm_per_s": 1.54, "Vzz_1e21_V_per_m2": 19.9, "asymmetry": 0.05, "Vzz_axis": "along b (towards a neighbouring Ru)"}}}, "structure": {"cell": {"a": 4.526, "b": 4.876, "c": 9.332}, "sites": [["Ca", "4i", 0, 0, 0.3044], ["Ru", "4g", 0, 0.2585, 0], ["Zn", "2b", 0, 0.5, 0.5]], "relaxed_in": "r²SCAN", "starting_structure": "a calculated one from the Alexandria database"}, "ground_state": {"method": "r²SCAN", "program": "dft", "energy_above_hull_meV_per_atom": 9, "magnetic_order": "none"}, "notes_on_the_results": {"notes": ["By Löwdin's projections, Ru's d orbitals hold 7.62 electrons, and dxy + dx²−y² − (dxz + dyz)/2 − dz² is +0.63, with z along the axis of Vzz. These counts move charge from anions to cations, so they compare only between sites with like neighbours, and to about 0.03 electron. A positive imbalance makes Vzz more positive, but uneven p orbitals, which aren't counted, often outweigh it."]}, "run_times": {"this_property": ["r²SCAN single point with electric field gradients (5 atoms, 3,888 k-points): 16 s on 16 vCPUs (AMD EPYC).", "r²SCAN single point with electric field gradients (5 atoms, 2,000 k-points): 25 s on 4 vCPUs (AMD EPYC).", "r²SCAN single point (5 atoms, 864 k-points): 18 s on 4 vCPUs (AMD EPYC).", "Together these used 7.1 vCPU-minutes."]}}